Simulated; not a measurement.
{"formula": "La2RuIr3Si4", "space_group": "P-4m2", "property": "Mössbauer parameters", "of": {"nucleus": "193Ir"}, "method": {"name": "r²SCAN", "program": "dft", "known_error": "These runs use's own PAW data, which differ from the ground state's."}, "notes": ["Spin–orbit coupling is left out, which can move the gradients at and beside Ir. In our tests it moved some heavy elements' by next to nothing, and Bi's in Bi₂Se₃ by over half."], "caution": "Some of these results are doubtful; see the notes after them.", "structure": {"cell": {"a": 4.241, "c": 9.792}, "sites": [["La", "2g", 0, 0.5, 0.2523], ["Ru", "1a", 0, 0, 0], ["Ir", "1b", 0.5, 0.5, 0], ["Ir", "2g", 0, 0.5, 0.6256], ["Si", "1c", 0.5, 0.5, 0.5], ["Si", "1d", 0, 0, 0.5], ["Si", "2g", 0, 0.5, 0.8789]], "relaxed_in": "r²SCAN", "starting_structure": "a calculated one from the Alexandria database"}, "values": {"sites": {"Ir1": {"isomer_shift_mm_per_s": 0.31, "quadrupole_splitting_mm_per_s": 4.26, "Vzz_1e21_V_per_m2": 27.6, "asymmetry": 0, "Vzz_axis": "along c"}, "Ir2": {"isomer_shift_mm_per_s": 1.19, "quadrupole_splitting_mm_per_s": -0.93, "Vzz_1e21_V_per_m2": -5.98, "asymmetry": 0.29, "Vzz_axis": "along c (towards a neighbouring Si)"}}, "mean_isomer_shift_mm_per_s": 0.9}, "ground_state": {"method": "r²SCAN", "program": "dft", "energy_above_hull_meV_per_atom": 37, "magnetic_order": "none"}, "notes_on_the_results": {"notes": ["The parameters are for atoms at rest. Velocities are for the γ ray of 73 keV. The splitting has the sign of eQVzz, for the ground level's tabulated quadrupole moment Q of +751 mb (Stone, IAEA, INDC(NDS)-0833, 2021). A site's number counts its element's sites in the structure's order.", "At Ir2, a coarser mesh of k-points changes the quadrupole splitting by 0.05 mm/s.", "By Löwdin's projections in the DFT code, Ir1's d orbitals hold 8.09 electrons, and dxy + dx²−y² − (dxz + dyz)/2 − dz² is −0.21, with z along the axis of Vzz; Ir2's d orbitals hold 8.11 electrons, and dxy + dx²−y² − (dxz + dyz)/2 − dz² is −0.04, with z along the axis of Vzz. These counts move charge from anions to cations, so they compare only between sites with like neighbours, and to about 0.03 electron. A positive imbalance makes Vzz more positive, but uneven p orbitals, which aren't counted, often outweigh it.", "The isomer shift is against Ir metal, from the density at the nucleus by a straight line that is fitted to the measured shifts of 7 sites. So few sites make the known error itself unsure, and five of them are complex ions, which we calculated in salts of our own choice.", "The remaining notes are on the crystal's structure and ground state.", "Another structure of this formula, one built by analogy with a form of Nd₂RuRh₃Si₄, in space group P-4m2 too but with its atoms arranged differently, lies 37 meV per atom below the crystal."]}, "run_times": {"this_property": ["r²SCAN single point with electric field gradients (10 atoms, 2,250 k-points): 3.1 min on 4 vCPUs (Intel Xeon).", "r²SCAN single point with electric field gradients on a coarser k-mesh as a check (10 atoms, 1,152 k-points): 95 s on 4 vCPUs (Intel Xeon).", "r²SCAN single point (10 atoms, 486 k-points): 45 s on 4 vCPUs (Intel Xeon).", "Together these used 22 vCPU-minutes."]}}